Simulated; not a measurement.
{"formula": "Sc8Ag", "space_group": "I4/mmm", "property": "electric field gradients and quadrupole couplings", "method": {"name": "r²SCAN", "program": "dft", "known_error": "In our tests on 74 crystals, none a known magnet or with a U, 83 quadrupole couplings lay typically 10% from the measured ones, but small ones can be far off, and in four salts with nearly degenerate d orbitals Fe's Mössbauer splittings were mostly 1.6 to 3 times too large."}, "notes": ["The gradients are for atoms at rest. Vzz is the tensor's principal value of largest size. A coupling is the size of eQVzz/h, for the isotope's tabulated quadrupole moment Q (Stone, IAEA, INDC(NDS)-0833, 2021). A site's number counts its element's sites in the structure's order.", "The gradients are those of the magnetic state, whose order, uneven filling of the orbitals or slight distortion can give a site a gradient or an asymmetry that the structure's symmetry forbids. Where it makes a site's atoms differ, the largest is given. An NQR line leaves out the hyperfine field of that order, which would split it.", "The remaining notes are on the crystal's structure and ground state.", "r²SCAN can give a metal moments that are too large, or that the real one lacks, and can choose the wrong order."], "caution": "Some of these results are doubtful; see the notes after them.", "structure": {"cell": {"a": 10.953, "c": 3.565}, "sites": [["Sc", "8h", 0.3417, 0.3417, 0], ["Sc", "8i", 0.3365, 0, 0], ["Ag", "2a", 0, 0, 0]], "relaxed_in": "r²SCAN", "starting_structure": "a calculated one from the Alexandria database"}, "values": {"sites": {"Sc1": {"Vzz_1e21_V_per_m2": -1.02, "asymmetry": 0.87, "Vzz_axis": "at right angles to c", "isotope": "45Sc", "quadrupole_coupling_size_MHz": 5.4, "highest_NQR_line_MHz": 1.06}, "Sc2": {"Vzz_1e21_V_per_m2": -1.37, "asymmetry": 0.72, "Vzz_axis": "along c", "isotope": "45Sc", "quadrupole_coupling_size_MHz": 7.27, "highest_NQR_line_MHz": 1.47}, "Ag": {"Vzz_1e21_V_per_m2": 7.48, "asymmetry": 0.0}}}, "ground_state": {"method": "r²SCAN", "program": "dft", "energy_above_hull_meV_per_atom": 95, "magnetic_order": "ferromagnetic"}, "notes_on_the_results": {"notes": ["At Ag, a coarser mesh of k-points may change the gradient by up to a quarter, or by 0.04 × 10²¹ V/m² where it is small.", "Where the asymmetry is near 1, Vzz's sign and axis say little."]}, "run_times": {"this_property": ["r²SCAN single point with electric field gradients, 2 runs (9 atoms, spin-polarised): 30 s (1,029 k-points) and 48 s (2,187 k-points) on 16 vCPUs (AMD EPYC)."]}}